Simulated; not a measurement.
{"formula": "LiRu3O8", "space_group": "P2_1/c", "property": "Mössbauer parameters", "of": {"nucleus": "99Ru"}, "method": {"name": "r²SCAN", "program": "dft", "known_error": "In our tests its isomer shifts missed 11 measured ones by 0.06 mm/s on average, of a range of 1.9."}, "notes": ["The parameters are for atoms at rest. Velocities are for the γ ray of 89.4 keV. The coupling is eQVzz, for the excited level's tabulated quadrupole moment Q of +231 mb (Stone, IAEA, INDC(NDS)-0833, 2021). A site's number counts its element's sites in the structure's order.", "The hyperfine field rests on the calculated magnetic order, leaves out its orbital and dipolar parts, which can be as large, and isn't given as a value. In our tests on two oxides, with parallel spins, it was 0.9 and 2.9 times the measured one.", "The isomer shift is against Ru metal, from the density at the nucleus by a straight line that is fitted to the measured shifts of 11 sites. Four of those are complex ions, which we calculated in salts of our own choice. We haven't compared this nucleus's calculated couplings with measured ones.", "The gradients are those of the magnetic state, whose order, uneven filling of the orbitals or slight distortion can give a site a gradient or an asymmetry that the structure's symmetry forbids.", "The gradient at Ru depends on how its open d shell is filled, which spin–orbit coupling, left out here, can change. In our tests on four salts of Fe with nearly degenerate d orbitals, the splittings were mostly 1.6 to 3 times too large.", "The remaining notes are on the crystal's structure and ground state.", "r²SCAN can choose the wrong magnetic order, or give one to a crystal that really has none."], "caution": "The crystal's structure or ground state is in some doubt; see the notes after the results.", "structure": {"cell": {"a": 5.505, "b": 4.58, "c": 10.088, "beta": 95.94}, "sites": [["Li", "2a", 0, 0, 0], ["Ru", "2d", 0.5, 0, 0.5], ["Ru", "4e", 0.2383, 0.0056, 0.7554], ["O", "4e", 0.0104, 0.2107, 0.1797], ["O", "4e", 0.2391, 0.6733, 0.0833], ["O", "4e", 0.2854, 0.2109, 0.9166], ["O", "4e", 0.487, 0.7087, 0.8293]], "relaxed_in": "r²SCAN", "starting_structure": "a guess, made by putting other elements into another crystal's structure, and relaxing or resizing it with learned potentials"}, "values": {"sites": {"Ru1": {"isomer_shift_mm_per_s": 0.06, "quadrupole_coupling_mm_per_s": 0.74, "Vzz_1e21_V_per_m2": 9.59, "asymmetry": 0.66, "Vzz_axis": "at 71° to its shortest bond (to O)", "contact_hyperfine_field_T": null}, "Ru2": {"isomer_shift_mm_per_s": 0.03, "quadrupole_coupling_mm_per_s": -0.5, "Vzz_1e21_V_per_m2": -6.44, "asymmetry": 0.11, "Vzz_axis": "towards a neighbouring O", "contact_hyperfine_field_T": null}}, "mean_isomer_shift_mm_per_s": 0.04}, "ground_state": {"method": "r²SCAN", "program": "dft", "energy_above_hull_meV_per_atom": 0, "magnetic_order": "antiferromagnetic"}, "notes_on_the_results": {"notes": ["At Ru1 the calculation gives a contact hyperfine field of size 34.8 T.", "At Ru2 the calculation gives a contact hyperfine field of size 46.7 T.", "By Löwdin's projections, Ru1's d orbitals hold 5.98 electrons, and dxy + dx²−y² − (dxz + dyz)/2 − dz² is −0.01, with z along the axis of Vzz; Ru2's d orbitals hold 6.02 electrons, and dxy + dx²−y² − (dxz + dyz)/2 − dz² is +0.01, with z along the axis of Vzz. These counts move charge from anions to cations, so they compare only between sites with like neighbours, and to about 0.03 electron. A positive imbalance makes Vzz more positive, but uneven p orbitals, which aren't counted, often outweigh it.", "The remaining notes are on the crystal's structure and ground state.", "Without a U, the gap in r²SCAN of a compound with moments on an open d shell can be several times too narrow.", "The ground state leaves out spin–orbit coupling, which is strong on Ru, and can change or remove the moments, and with them the order and any gap."]}, "run_times": {"this_property": ["r²SCAN single point with electric field gradients (48 atoms, 84 k-points, spin-polarised): 65 s on 16 vCPUs (AMD EPYC).", "r²SCAN single point (48 atoms, 84 k-points, spin-polarised): 79 s on 16 vCPUs (AMD EPYC).", "Together these used 38 vCPU-minutes."]}}